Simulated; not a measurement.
{"formula": "SrNi(SeO4)2", "space_group": "R-3", "property": "orbital make-up of the electronic states", "method": {"name": "r²SCAN+U (U = 2.4 eV on Ni), with Löwdin's projections of the states", "program": "our DFT code", "known_error": "In our tests on eleven compounds of Cr to Ni, VASP's U, which acts on other orbitals than our DFT code's, gave the d states 1 to 9 points more of the valence edge, in one made the lowest empty state another band's, and moved the d states' centre up by up to 0.4 eV and the anion's p down by up to 0.6 in the five where those were compared, while another choice of orbitals often changes a share by 10 to 60% of itself."}, "notes": ["Our DFT code projects the states on free atoms' orbitals, made orthogonal by Löwdin's method, and our own script averages over energy, so counts and shares are approximate.", "A shell's centre is the mean energy of the middle 80% of its filled states, over all its element's atoms, and its marks are the means around their 10% and 90% points. Its count includes its share of the bonds, so a formally empty shell has one too.", "What a shell has below the lowest energy that is counted, as in the 2s bands of N, O and F, is left out, so its count can be short.", "Energies are from the valence-band top, and states are counted down to −12 eV. A shell may have gaps between its marks, so its centre is a mean and needn't be a level. Weight in a distant band can pull a mark far out, and the centre too.", "The U lowers the filled states of the shell that it acts on and raises the empty ones, so these figures depend on its size.", "The shares of the highest filled and the lowest empty state are means over any states that are degenerate with them. Those within 0.3 eV can differ, since a flatter band nearby can outweigh that state.", "The empty d shell of Sr is projected on for the shares, and not for the counts.", "The d shell of Sr is wide enough to take in part of the neighbours' states, so its weight in the filled states can be too high.", "These states are calculated without spin–orbit coupling, which would split Se 4p.", "The remaining notes are on the crystal's structure and ground state.", "In our tests on oxides of divalent Mn or Ni, the gap in r²SCAN with a U was mostly too narrow, by up to 1.8 eV.", "r²SCAN+U can choose the wrong magnetic order, or give one to a crystal that really has none."], "caution": "Some of these results are doubtful; see the notes after them.", "structure": {"cell": {"a": 4.925, "c": 21.7}, "sites": [["Sr", "3a", 0, 0, 0], ["Ni", "3b", 0, 0, 0.5], ["Se", "6c", 0, 0, 0.244], ["O", "6c", 0, 0, 0.32], ["O", "18f", 0.0028, 0.3239, 0.2234]], "relaxed_in": "r²SCAN+U (U = 2.4 eV on Ni)", "starting_structure": "a calculated one from the Alexandria database"}, "values": {"filled_shells": {"Ni 3d": {"electrons_per_atom": 8.2, "centre_eV": -2.03, "lower_mark_eV": -4.6, "upper_mark_eV": -0.4}, "Se 4p": {"electrons_per_atom": 1.4, "centre_eV": -5.59, "lower_mark_eV": -6.4, "upper_mark_eV": -3.3}, "O 2p": {"electrons_per_atom": 4.9, "centre_eV": -2.51, "lower_mark_eV": -6.2, "upper_mark_eV": -0.5}}, "shares_within_0.3_eV_of_the_valence_band_top_percent": {"O 2p": 71, "Ni 3d": 27, "Sr 4d": 1, "the rest": 2}, "shares_within_0.3_eV_of_the_conduction_band_bottom_percent": {"O 2p": 32, "Se 4p": 1, "Sr 4d": 1, "the rest": 66}, "shares_of_the_highest_filled_state_percent": {"O 2p": 76, "Ni 3d": 22, "the rest": 2}, "shares_of_the_lowest_empty_state_percent": {"O 2p": 29, "Se 4p": 1, "Sr 4d": 1, "the rest": 69}, "other_spins_edge_below_the_valence_band_top_eV": 0.21, "other_spins_edge_above_the_conduction_band_bottom_eV": 0.07, "top_and_bottom_have_opposite_spins": false}, "ground_state": {"method": "r²SCAN+U", "program": "our DFT code", "energy_above_hull_meV_per_atom": 48, "magnetic_order": "ferromagnetic", "kind_of_order_is_decided_in_this_method": false}, "notes_on_the_results": {"notes": ["The rest of the states lies in shells that aren't named, such as most elements' outer s, or in no orbital, as between the atoms. At the conduction-band bottom it is so large that the named shells are a poor description. Most metals' empty p shells aren't projected on, so their neighbours' counts and shares take in part of that weight.", "The remaining notes are on the crystal's structure and ground state.", "The magnetic order is undecided, since the lowest states are too close to rank with confidence.", "The gap depends on the order: in r²SCAN+U and on the same k-points, another state, with opposed spins and no net moment, has a gap that is 0.06 eV wider."]}, "run_times": {"this_property": ["Our DFT code, r²SCAN+U single point with density of states, 2 runs (12 atoms, 6×6×6 k-mesh, 13×13×13 k-mesh for the density of states, spin-polarised): 46 s each on 16 vCPUs (AMD EPYC).", "Of these, the runs added for the analysis of the shells (methods run: r²SCAN+U) used 12 vCPU-minutes.", "Of these, the runs added for the analysis of the band edges (methods run: r²SCAN+U) used 12 vCPU-minutes.", "A calculation may also rest on runs that weren't added for it."]}}